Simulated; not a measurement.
{"formula": "Li4Pt2CdZn", "space_group": "P-4m2", "property": "optical response and colour of a metal", "method": {"name": "r²SCAN", "program": "dft", "known_error": "In our tests on 21 metals, its reflectance near 633 nm missed the measured one by 4 percentage points in the median, but by 19 to 28 in copper, TiN and AuAl₂, and in an earlier test by 38 in VN."}, "notes": ["The spectrum is that of independent particles, without local fields or spin–orbit coupling. The free electrons' damping isn't calculated, but taken as 0.1 eV. The transitions between bands are smeared by 0.1 eV, and their lifetimes, which would smooth peaks and dips, are left out.", "A reflectance is a flat surface's at normal incidence, and the colour is that of its mirror reflection in daylight. They and ε are means over polarisations. The film is free-standing and has that mean ε, and the sunlight is AM1.5G. The sphere is far smaller than the wavelength, and a value for a range is a mean over photon energy.", "The lowest plasmon is taken as the first energy at which ε₁ rises through zero with an ε₂ under 2, or under 5 if that zero is sharp. The strongest peak of energy loss can lie far higher."], "values": {"unscreened_plasma_energy_of_free_electrons_eV": 5.84, "least_unscreened_plasma_energy_over_polarisations_eV": 5.74, "polarisation_of_plasmon_and_onset": "none, as they are those of the mean ε", "lowest_plasmon_eV": 7.13, "interband_onset_eV": null, "reflectance_percent": {"450 nm": 58, "550 nm": 67, "633 nm": 73, "650 nm": 74}, "permittivity_at_633_nm": {"ε1": -14, "ε2": 12}, "interband_ε2": {"0.5 eV": 25, "0.75 eV": 26, "1 eV": 41, "1.25 eV": 34, "1.5 eV": 19, "2 eV": 11, "3 eV": 7.5, "5 eV": 3.3}, "plasmonic_quality_−ε1/ε2_at_633_nm": 1.2, "colour_CIELAB": {"L*": 85, "a*": 2, "b*": 8, "C*": 8}, "sunlight_absorbed_by_an_opaque_piece_percent": 28, "daylight_through_a_10_nm_film_percent": 36, "width_of_hyperbolic_range_eV": 0.0, "absorption_of_a_small_sphere_in_water_um2_per_um3": {"400 to 700 nm": 24, "700 to 1350 nm": 3.5}, "mean_interband_ε2_from_800_to_2500_nm": 30}, "structure": {"cell": {"a": 4.258, "c": 6.466}, "sites": [["Li", "1a", 0, 0, 0], ["Li", "1c", 0.5, 0.5, 0.5], ["Li", "2g", 0, 0.5, 0.2713], ["Pt", "2g", 0, 0.5, 0.7277], ["Cd", "1b", 0.5, 0.5, 0], ["Zn", "1d", 0, 0, 0.5]], "relaxed_in": "r²SCAN", "starting_structure": "a calculated one from the Open Quantum Materials Database"}, "ground_state": {"method": "r²SCAN", "program": "dft", "energy_above_hull_meV_per_atom": 0, "magnetic_order": "none"}, "notes_on_the_results": {"notes": ["The free electrons' plasma energy is 5.84 eV (5.7 across c and 6.0 along c). With the transitions between bands, the lowest plasmon lies at 7.13 eV, where the mean ε₁ rises through zero and ε₂, with the free electrons' part, is 1.6. By axis, the lowest plasmons are: 6.94 eV across c and 7.36 eV along c.", "Up to 8 eV, the mean ε₂ of the transitions between bands has a local peak of 45 at 1.1 eV. It is already over 1 at 0.3 eV, the lowest energy that is looked at, so no onset is given. A clear window, in which it stays under 1 just above the plasmon, is looked for only where the plasmon lies under 5 eV.", "At 633 nm, depending on the polarisation, it reflects 74% across c and 70% along c, a contrast of 4 points.", "The absorption of a small sphere of it in water has no strong, clear peak between 0.5 and 5 eV, but rises to 144 μm² per μm³ by 5 eV. The sphere's plasmon needs ε₁ near −3.5 and a small ε₂.", "From 6.95 eV to 7.36 eV, ε₁ is negative for one polarisation and positive for another. But to count as hyperbolic it has to be larger in size than ε₂ in both, and no such range is 0.05 eV wide. Within that stretch it comes nearest at 7.23 eV, where ε is 0.30 + 1.6i across c and −0.28 + 1.5i along c."]}, "run_times": {"this_property": ["r²SCAN single point with independent-particle optics (8 atoms, 490 k-points, 245-point k-mesh for the optics, 91 bands, k·p interpolation between the k-points): 92 s on 4 vCPUs (Intel Xeon)."]}}